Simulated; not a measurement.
{"formula": "Ag2MgScF7", "space_group": "Imm2", "property": "surface energy and band edges", "of": {"face": "(0 0 1)", "terminations": ["F, with 2 F at 0.47 Å beneath it as cut", "4 F, with Ag2Sc2 at 0.57 Å, 4 F at 1.16 Å, F at 1.93 Å and Ag2F2 at 2.27 Å beneath it as cut"]}, "method": {"name": "r²SCAN on a slab", "program": "dft"}, "notes": ["The cut breaks 5.1 Mg–F (1.99 Å), 2.6 Ag–F (2.35 Å) and 2.6 Sc–F (2.04 Å) bonds per nm², for the two new faces together.", "The slab's two sides differ, so its energy and stress are their means, and any pair of numbers is in the order of the terminations.", "The slab is bare and stoichiometric. A learned potential (PET-OMat) chose its cut.", "The remaining notes are on the crystal's structure and ground state.", "r²SCAN puts Cu's and Ag's filled d levels too high, so such a compound's gap is typically 1 to 2 eV too narrow, and can close."], "caution": "Some of these results are doubtful; see the notes after them.", "structure": {"cell": {"a": 7.408, "b": 10.487, "c": 7.779}, "sites": [["Ag", "4c", 0.2431, 0, 0], ["Ag", "4d", 0, 0.2632, 0.2132], ["Mg", "4c", 0.2483, 0, 0.4644], ["Sc", "4d", 0, 0.2482, 0.7166], ["F", "2a", 0, 0, 0.3841], ["F", "2b", 0, 0.5, 0.0402], ["F", "4d", 0, 0.1535, 0.9452], ["F", "4d", 0, 0.349, 0.4921], ["F", "8e", 0.1983, 0.1325, 0.6393], ["F", "8e", 0.1995, 0.3674, 0.7884]], "relaxed_in": "r²SCAN", "starting_structure": "a calculated one from the Materials Cloud three-dimensional crystals database, as copied in the data set Massive Atomic Diversity", "slab": {"atoms": 110, "thickness_A": 19.4, "surface_cell": {"a": 7.41, "b": 10.49, "gamma": 90.0}}}, "values": {"mean_surface_energy_J_per_m2": null, "ionisation_energy_eV": null, "electron_affinity_eV": null}, "ground_state": {"method": "r²SCAN", "program": "dft", "energy_above_hull_meV_per_atom": 8, "magnetic_order": "none"}, "notes_on_the_results": {"notes": ["As cut, the slab has an electric field inside, from a polar cut or from charge that passes between its sides, and it wasn't relaxed. Another termination of this face needn't have one. Such a field tilts a slab's levels, and makes its energy depend on its thickness. So its figures are unreliable, and none is given as a value."], "on_the_method": {"known_error": "None applies, since it gives no value."}}, "run_times": {"this_property": ["The learned potential PET-OMat, first guess at the structure, which DFT may not use (22 atoms): 15 s on 4 vCPUs (AMD EPYC).", "The learned potential PET-OMat, screening and relaxations of candidate slabs, 5 runs (at most 128 atoms): from 2.6 min (1 face) to 15 min (12 faces) on 16 vCPUs (AMD EPYC), summing to 32 min.", "r²SCAN single point, 29 runs: from 15 s (44 atoms, 24 k-points) to 10 min (154 atoms, 32 k-points, cell with vacuum) on 16 vCPUs (AMD EPYC), summing to 56 min.", "r²SCAN single point, 6 runs (22 atoms): from 19 s (36 k-points) to 42 s (90 k-points) on 4 vCPUs (AMD EPYC), summing to 2.6 min.", "r²SCAN relaxation in a fixed cell, 4 runs (6 k-points, cell with vacuum): from 2.3 min (88 atoms, 12 steps) to 3.9 min (132 atoms, 9 steps) on 16 vCPUs (AMD EPYC), summing to 12 min.", "r²SCAN single point with band energies, 2 runs (132 atoms, 6 k-points, bands at 17 k-points, cell with vacuum): 3.6 to 3.9 min each on 16 vCPUs (AMD EPYC).", "r²SCAN single point with band energies (22 atoms, 3×3×3 k-mesh, bands at 1 k-point): 14 s on 4 vCPUs (AMD EPYC).", "HSE06 single point with band energies (22 atoms, 3×3×3 k-mesh, bands at 1 k-point): 41 s on 16 vCPUs (AMD EPYC).", "Together these used 29 vCPU-hours.", "These runs were for 12 cuts of its faces together."]}}